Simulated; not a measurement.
{"step": "Ru(C6H6)(chd)* → Ru(chd)* + C6H6*", "covered_by": "chd*, 2 in the cell, or 1.2 a nm²", "abbreviations": {"chd": "1,3-cyclohexadiene, C6H8", "C6H6": "benzene, C6H6"}, "face": "Ru(10-15)", "about": "Part of a network of reactions for the thermal atomic layer deposition of Ru on itself. The slab was cut from the crystal at rev-vdW-DF2's lattice (a = 2.711, c = 4.276 Å), and is 7.2 Å thick, with its lowest 50% of atoms held. It has narrow (0001) terraces, between steps of both close-packed sorts. In rev-vdW-DF2's tests of this slab with Cl, CO and an adatom, a finer k-mesh than the energies' moved an energy of adsorption by up to 0.01 eV (0.6%), a wider cell (where the site was the same) by 0.01 eV (0.6%), and more held layers by 0.13 eV (7.0%), where the percentages are of those energies' mean size.", "method": "Plane-wave PAW DFT in our DFT code. rev-vdW-DF2 made the structures and vibrations, from starts that learned potentials proposed, and r²SCAN+rVV10, optB88-vdW and RPBE are single points on those structures. optB88-vdW is close kin to rev-vdW-DF2, so their agreement shows little. RPBE has no dispersion, so it binds large fragments too weakly, to the slab and to each other. A star marks what is adsorbed. Energies are electronic, with no zero-point energy unless they say so. PET-MAD ran with D3 dispersion. The slab is Ru100, with its lowest 50 atoms held, in a cell of 1.69 nm² by 25 Å, with a dipole correction. Its k-mesh is 2×2 shifted for structures and 2×2 shifted for energies, which are extrapolated from a Gaussian smearing of 0.2 eV. Each energy had a search for lower electronic states. rev-vdW-DF2's also tested for a magnet, and the other methods have spin only where it found one. In a bond or a structure the slab's atoms are marked (s) and the layer's (l), and z is from the slab's highest atom under the layer alone. Atoms count as bonded within 1.22 times the sum of their covalent radii plus 0.1 Å, and hollows of different stacking aren't told apart. Wavenumbers are with the slab held still, so by the reduced mass the stretch of a bond to one of its atoms is too low, by up to about half where that atom is much the lighter. The layer is held still too, so the stretch of a heavy atom's bond to one of its light atoms can be several times too low. The layer's copies are spectators, and whatever the equation names is added to them. Every structure has that same count, which stay whole on the slab but are arranged anew, and its energy is taken against the layer alone, as its own search arranged it, which needn't be the lowest way. What is added can squeeze the spectators into the rest of a small cell, which can cost more than on a wide face at this coverage. Only a metal atom that is added, bare or in a complex, may bond to spectators, and not if one of its ligands is their like. Any other bond to one counts as another species, and so as another step. Whether such a layer would form, or last at a process's temperature, isn't tested here. Each reactant and product is at its lowest found, in a cell of its own with the whole layer. But Ru(C6H6)(chd)* was sought by landing the free molecule, so a lower form may lie behind a barrier. A path may pass through such a form, and the values still count from the given one.", "the_layer_alone_in_rev-vdW-DF2": {"copies_by_their_bonds": {"C to 1 Ru (×4)": 2}}, "search": "The learned potential PET-MAD began 32 scans, tried tops in 112 further arrangements of the spectators, and refined the lowest. DFT tried 2 of its lowest paths, and a lower one may exist. Moves between sites, of the spectators too, are taken to be faster than the step.", "known_errors": ["Against 15 barriers of small molecules on Ru, Rh, Ir and NiAl, derived from measurements (three are those of functionals that match molecular beams, one of them RPBE), the mean absolute error was 0.41 eV (46% of the mean size) in rev-vdW-DF2, 0.50 (55%) in r²SCAN+rVV10, 0.35 (39%) in optB88-vdW and 0.16 (18%) in RPBE. On average rev-vdW-DF2 put the 7 from the gas 0.56 eV (77%) too low, the 5 splittings on the surface 0.29 eV (31%) too low and the 3 recombinations 0.28 eV (22%) too high. In rev-vdW-DF2, 29 differences between them of over 0.2 eV (0.87 on average) were 58% off, and 86% had the right sign. So rev-vdW-DF2 missed our pass mark (0.2 eV and 25%, with differences under 50% off and 85% right in sign). RPBE met it. Trends between faces are barely tested. No measured case had a halogen, a precursor or a large ligand, or was on Mo or a silicide.", "In all 26 whole reactions that were checked against tabulated enthalpies (of metal halides, carbonyls and RuO₄), all four methods put the way from the gaseous precursor to the film too far uphill, by a mean 1.6 to 1.9 eV a molecule (47% to 57% of the mean size). Their spread doesn't show this error, and how it's shared among the steps is unknown.", "That check is of clean faces. Among spectators only two values were checked, water's binding among O on Ru and CO's barrier to burning among O on Rh (with 0.44 of a layer, against the measured 0.5), and the mean absolute error was 0.18 eV (20% of the mean size) in rev-vdW-DF2, 0.33 (37%) in r²SCAN+rVV10, 0.18 (21%) in optB88-vdW and 0.27 (30%) in RPBE. These are too few for a pass.", "A lower arrangement may exist. A fragment that is no step's reactant has seldom had such a start.", "Of 161 random states and tops on covered faces, a search twice as long from another seed found one lower by over 0.1 eV for 29 (18%), by 1.12 eV at most, and only a higher one for 25. It found one for 1 of the 2 that had none.", "In 14 random cases with no spin in the narrower cells, VASP's r²SCAN+rVV10 gave the saddles' heights over their two ends within 0.008 eV of this program's on average (1.0% of their mean size), and 0.04 eV at worst."], "outcome": "The top is a saddle that was converged on DFT's forces, with a negative curvature along its mode. DFT relaxations from its two sides gave the structures before and after it. Those could stop at 0.05 eV/Å, so either may be a shelf and no true minimum. It's the highest point of a path of several stages, not all of which DFT followed. The reactants are still whole on both sides of this saddle, so it only changes how they're bound. A further search went on from there towards the products, and its top lies 0.18 eV lower in rev-vdW-DF2.", "top_above_the_free_molecule_eV": {"covered": {"rev-vdW-DF2": -3.06, "r²SCAN+rVV10": -3.52, "optB88-vdW": -2.9, "RPBE": 0.0, "range": "3.52 eV, 149% of their mean size (0.62 eV without RPBE)", "signs": "too near zero to tell"}}, "entrance": "PET-MAD pressed the molecule through the layer onto the slab and lifted it off in several ways, and DFT relaxed only the highest point of the lowest one or two, with the height of its centre held and springs that keep its bonds from stretching far, which can raise it. A point whose layer then moved by over 0.8 Å is passed over, so the easiest way in may be lower. It lay 5.4 Å from the slab, and at -0.14 eV against the free molecule in rev-vdW-DF2. So no clear barrier over the gas was seen, but the potential may hide one further in. The layer moved by up to 0.4 Å in that relaxation, so a point further in may lie higher.", "rates": {"about": "By transition-state theory, at kT/h over the highest in free energy of the top and the two sides, with no tunnelling, diffusion or count of equivalent paths. Where two fragments meet, a constant is per site, and is to be multiplied by both coverages. The adsorbate's atoms vibrate harmonically on a rigid slab, with imaginary modes and those under 50 cm⁻¹ raised to that, which understates the entropy of what is loosely bound. They leave out the layer's own vibrations and the entropy of its arrangements. The products apart have no energy here, so no rise to them is counted.", "°C": [200, 300, 400], "from_the_gas": {"about": "Of an ideal gas that is trapped at every collision, and then either leaves or takes this step, on 15 sites a nm². It assumes a free way to where the path begins, which may be a ready hole in the layer, so the real chance may be orders of magnitude lower.", "collisions_per_site_and_s_at_10_Pa": [5000.0, 4600.0, 4200.0], "log10_chance_per_collision_if_the_way_in_is_free": {"rev-vdW-DF2": [0.0, 0.0, 0.0], "r²SCAN+rVV10": [0.0, 0.0, 0.0], "optB88-vdW": [0.0, 0.0, 0.0], "RPBE": [-5.3, -5.3, -5.4], "range": [5.3, 5.3, 5.4], "range_without_RPBE": [0.0, 0.0, 0.0]}}}, "in_rev-vdW-DF2": {"apart": {"Ru(C6H6)(chd)*": "Ru to 5 Ru; C to 1 Ru (×7)"}, "along_the_path": {"before": {"eV_against_the_top_on_the_structures_mesh": -0.04, "parting_Ru1–C26_Å": 2.28, "bonded": "Ru to 5 Ru; C to 1 Ru (×7); H to 1 Ru"}, "top": {"eV_against_the_top_on_the_structures_mesh": 0.0, "parting_Ru1–C26_Å": 2.38, "bonded": "Ru to 5 Ru; C to 1 Ru (×7); H to 1 Ru"}, "after": {"eV_against_the_top_on_the_structures_mesh": -0.2, "parting_Ru1–C26_Å": 2.43, "bonded": "Ru to 5 Ru; C to 1 Ru (×7)"}}, "at_the_top": {"bonds_to_the_slab_Å": {"Ru1–Ru(s)": [2.62, 2.67, 2.73, 2.91, 2.96], "C2–Ru(s)": [2.41], "C4–Ru(s)": [2.29], "H5–Ru(s)": [1.97], "C16–Ru(s)": [2.15], "C18–Ru(s)": [2.2], "C20–Ru(s)": [2.3], "C22–Ru(s)": [2.15], "C24–Ru(s)": [2.27]}, "own_bonds_Å": {"Ru1–C2": 2.17, "Ru1–C4": 2.19, "C2–C4": 1.45, "C4–H5": 1.14, "Ru1–C6": 2.2, "C4–C6": 1.45, "C6–C8": 1.52, "C8–C11": 1.54, "Ru1–C14": 2.3, "C2–C14": 1.42, "C11–C14": 1.52, "C16–C18": 1.44, "C18–C20": 1.45, "C20–C22": 1.42, "C22–C24": 1.43, "Ru1–C26": 2.38, "C16–C26": 1.47, "C24–C26": 1.48}, "bader_charge_e": -0.5, "bader_charges_e": {"Ru1": 0.36, "C2": -0.17, "C4": -0.2, "C6": -0.09, "C8": 0.05, "C11": 0.04, "C14": -0.09, "C16": -0.12, "C18": -0.11, "C20": -0.09, "C22": -0.11, "C24": -0.1, "C26": -0.15}, "work_function_eV": {"the_layer_alone": 4.21, "with_it": 3.63}, "wavenumbers_cm-1": "209i 68 76 95 104 121 131 151 187 190 227 244 285 291 298 338 356 415 464 511 526 529 547 550 578 716 721 747 760 781 809 820 836 844 852 866 891 894 910 918 940 963 977 981 1006 1023 1068 1075 1087 1094 1116 1145 1203 1219 1230 1254 1289 1299 1333 1356 1357 1358 1397 1399 1425 1435 1451 2477 2641 2902 2917 2941 2958 3021 3034 3035 3041 3041 3078 3082 3092", "to_the_nearest_spectators_Å": ["H19–H(l) 2.06", "H7–H(l) 2.42"], "structure_Å": "Ru1 0.00 0.00 1.03; C2 1.41 1.11 2.26; H3 2.10 1.96 1.99; C4 1.86 -0.26 2.15; H5 2.97 -0.50 1.97; C6 0.90 -1.24 2.61; H7 1.11 -2.28 2.35; C8 0.23 -1.02 3.96; H9 0.88 -1.41 4.76; H10 -0.69 -1.63 4.01; C11 -0.09 0.47 4.18; H12 0.55 0.88 4.99; H13 -1.12 0.61 4.53; C14 0.17 1.29 2.93; H15 -0.29 2.28 2.88; C16 -2.75 -1.60 1.91; H17 -2.12 -2.36 2.38; C18 -4.17 -1.83 1.82; H19 -4.58 -2.82 2.06; C20 -5.09 -0.71 1.79; H21 -6.16 -0.91 1.85; C22 -4.60 0.61 2.01; H23 -5.27 1.41 2.33; C24 -3.22 0.85 1.74; H25 -2.85 1.87 1.87; C26 -2.21 -0.23 1.88; H27 -1.61 -0.04 2.76; Ru(s) 0.72 0.05 -1.60; Ru(s) -0.58 -2.22 -0.84; Ru(s) -1.87 0.17 -0.80; Ru(s) 2.69 -0.47 0.02; Ru(s) 1.45 2.01 0.03; Ru(s) -3.19 -2.07 -0.14; Ru(s) -4.43 0.38 -0.12; H(l) -3.07 -4.20 2.30; H(l) 2.26 -4.38 2.06"}}, "notes": ["On the clean face's lowest proposed path DFT found no saddle, as it only falls towards the products, so there is no top to compare."], "doubts": ["Some of these results are doubtful; see the notes after them."], "notes_on_the_results": {"doubts": ["Ru(C6H6)(chd)* has a ring that lies on the surface, and holds its Ru by only one carbon, so it's well on the way to splitting.", "Ru(C6H6)(chd)* on the clean face has a ring that lies on the slab, and holds its Ru by only one carbon, so it's well on the way to splitting.", "In rev-vdW-DF2 2 of 4 starts of Ru(C6H6)(chd)* on the clean face didn't stay as they were. The lowest of those became Ru(chd)* + C6H6*, 0.92 eV below the given state, which may be short-lived."]}, "run_times": ["a search for a fragment's layers with the learned potential PET-MAD (198 atoms): 7,000 s on 16 vCPUs (AMD EPYC).", "anneals by molecular dynamics, and relaxations with a learned potential, and not DFT (128 atoms): 88 s on one shared H100.", "relaxations with a learned potential, and not DFT (128 atoms): 2 s on one shared H100.", "rev-vdW-DF2 relaxation of a slab in our DFT code, 4 runs (128 atoms): 254 to 761 s each on 16 vCPUs (AMD EPYC).", "rev-vdW-DF2 single point on a slab in our DFT code, with a search for lower electronic states, 3 runs (128 to 155 atoms): 129 to 694 s each on 16 vCPUs (AMD EPYC, Intel Xeon).", "a search for a fragment's poses with the learned potential PET-MAD (127 atoms): 1,795 s on 16 vCPUs (AMD EPYC).", "a search for a step's saddles with the learned potential PET-MAD, 3 runs (127 to 155 atoms): 1,721 to 4,925 s each on 16 vCPUs (AMD EPYC).", "a search for a fragment's poses among spectators with the learned potential PET-MAD (155 atoms): 2,816 s on 16 vCPUs (AMD EPYC).", "rev-vdW-DF2 search for a saddle and its ends in our DFT code, with the learned potential PET-MAD choosing the steps, 2 runs (155 atoms): 1,752 to 2,148 s each on 16 vCPUs (AMD EPYC, Intel Xeon).", "r²SCAN+rVV10 single point on a slab in our DFT code, with a search for lower electronic states, 2 runs (128 to 155 atoms): 284 to 491 s each on 16 vCPUs (AMD EPYC, Intel Xeon).", "optB88-vdW single point on a slab in our DFT code, with a search for lower electronic states, 2 runs (128 to 155 atoms): 93 to 104 s each on 16 vCPUs (AMD EPYC).", "RPBE single point on a slab in our DFT code, with a search for lower electronic states, 2 runs (128 to 155 atoms): 68 to 76 s each on 16 vCPUs (AMD EPYC).", "rev-vdW-DF2 force constants of an adsorbate by finite differences in our DFT code, 5 runs (155 atoms): 1,257 to 2,732 s each on 16 vCPUs (AMD EPYC, Intel Xeon)."]}